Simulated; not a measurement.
{"formula": "Li3P", "space_group": "P6_3/mmc", "property": "Seebeck coefficient against doping and temperature", "of": {"carriers": "electrons"}, "method": {"name": "Boltzmann equation at a constant relaxation time, on r²SCAN's bands with spin–orbit coupling", "program": "The DFT code and BoltzTraP2 26.3.1", "known_error": "In our only tests with gaps over 1 eV in r²SCAN, on three oxides and TiCoSb, whose gaps reach 2.2 eV, it fell short of all 14 measured coefficients, typically by a third."}, "notes": ["BoltzTraP2 interpolated the bands from 102 k-points that symmetry leaves distinct, and misses further points near the edges by about 3 meV.", "Each mass is that of one parabolic band with as many electrons and the same conductivity or Seebeck coefficient. Those are of the electrons alone, and count the undoped crystal's own among them.", "The values without an axis are for grains of all orientations side by side.", "While one sign of carrier conducts, the coefficient depends on how the relaxation time changes with energy, and not on its length. The second set of values has scattering in proportion to the density of states, which in doped crystals missed measurements by more, nearly always falling short, and sometimes had the wrong sign.", "The highest power factor is sought among the dopings of 10¹⁷ to 10²¹ per cm³ that give the coefficient the carriers' own sign, and leave the Fermi level within 0.5 eV of the gap.", "Doping only moves the Fermi level in the static crystal's bands, which is crude at 10²¹ per cm³. Phonon drag and polarons are left out, and whether the crystal can be so doped or so heated isn't calculated."], "caution": "Some of these results are doubtful; see the notes after them.", "values": {"net_doping_per_cm3": [1e+18, 1e+19, 1e+20, 1e+21], "seebeck_coefficient_microvolt_per_K": {"300 K": [-405, -214, -69, null], "600 K": [-496, -300, -126, null], "900 K": [-542, -352, -168, null]}, "seebeck_coefficient_with_scattering_by_density_of_states_microvolt_per_K": {"300 K": [-355, -171, -44, null], "600 K": [-446, -252, -88, null], "900 K": [-496, -302, -123, null]}, "seebeck_coefficient_by_axis_microvolt_per_K": {"a": {"300 K": [-405, -215, -69, null], "600 K": [-496, -300, -126, null], "900 K": [-539, -353, -169, null]}, "c": {"300 K": [-405, -214, -69, null], "600 K": [-496, -300, -126, null], "900 K": [-546, -352, -168, null]}}, "conductivity_over_relaxation_time_1e18_per_ohm_m_s": {"300 K": [0.088, 0.88, 8.4, null], "600 K": [0.086, 0.85, 8.2, null], "900 K": [0.084, 0.83, 8.0, null]}, "conductivity_over_relaxation_time_by_axis_1e18_per_ohm_m_s": {"a": {"300 K": [0.076, 0.76, 7.3, null], "600 K": [0.074, 0.74, 7.1, null], "900 K": [0.073, 0.71, 6.9, null]}, "c": {"300 K": [0.11, 1.1, 11, null], "600 K": [0.11, 1.1, 10, null], "900 K": [0.11, 1.1, 10, null]}}, "undoped_seebeck_coefficient_microvolt_per_K": {"600 K": -508, "900 K": -330}, "undoped_seebeck_coefficient_with_scattering_by_density_of_states_microvolt_per_K": {"600 K": -889, "900 K": -611}, "undoped_seebeck_coefficient_by_axis_microvolt_per_K": {"a": {"600 K": -331, "900 K": -192}, "c": {"600 K": -823, "900 K": -585}}, "undoped_conductivity_over_relaxation_time_1e18_per_ohm_m_s": {"600 K": 0.00019, "900 K": 0.012}, "undoped_conductivity_over_relaxation_time_by_axis_1e18_per_ohm_m_s": {"a": {"600 K": 0.00019, "900 K": 0.012}, "c": {"600 K": 0.00021, "900 K": 0.013}}, "undoped_carriers_of_each_sign_per_cm3": {"600 K": 1700000000000000.0, "900 K": 1.1e+17}, "fermi_level_above_the_conduction_band_bottom_eV": {"300 K": [-0.06, 0.01, 0.15, null], "600 K": [-0.17, -0.04, 0.13, null], "900 K": [-0.3, -0.12, 0.11, null]}, "conductivity_mass_in_electron_masses": {"300 K": [0.32, 0.32, 0.34, null], "600 K": [0.33, 0.33, 0.34, null], "900 K": [0.34, 0.34, 0.35, null]}, "seebeck_mass_in_electron_masses": {"300 K": [0.5, 0.5, 0.51, null], "600 K": [0.51, 0.51, 0.52, null], "900 K": [0.51, 0.52, 0.52, null]}, "highest_power_factor_over_relaxation_time_1e10_W_per_m_K2_s": {"300 K": 4.7, "600 K": 13, "900 K": 23}, "doping_at_that_power_factor_per_cm3": {"300 K": 3e+19, "600 K": 9e+19, "900 K": 2e+20}, "seebeck_coefficient_at_that_power_factor_microvolt_per_K": {"300 K": -131, "600 K": -133, "900 K": -137}, "gap_of_these_bands_eV": 1.08}, "structure": {"cell": {"a": 4.229, "c": 7.557}, "sites": [["Li", "2b", 0, 0, 0.25], ["Li", "4f", "1/3", "2/3", 0.5843], ["P", "2c", "1/3", "2/3", 0.25]], "relaxed_in": "r²SCAN", "starting_structure": "a measured one from the Crystallography Open Database"}, "ground_state": {"method": "r²SCAN", "program": "dft", "energy_above_hull_meV_per_atom": 0, "magnetic_order": "none"}, "notes_on_the_results": {"notes": ["The bands have a gap of 1.08 eV, against a gap of 1.10 eV without spin–orbit coupling.", "Within 0.3 eV of their bottom, the conduction bands have minima at K (2 valleys). Valleys with a barrier of under 15 meV between them count as one.", "The undoped values hang on the gap, and the coefficient above all on the assumption that electrons and holes have the same relaxation time. At 600 K they hold only for a perfect crystal, since a real one's defects can outnumber so few carriers. At 600 K the coefficient can be tens of μV/K off, since the sums count no state over 18 kT from the Fermi level. At 300 K the gap is too wide for the sums to give them.", "A null Seebeck coefficient at one doping is where the Fermi level would lie over 0.5 eV beyond the gap, which wasn't calculated.", "The remaining notes are on the crystal's structure and ground state.", "Learned potentials relaxed some other structures of this formula and put them higher, and DFT didn't calculate them, so one may still be lower.", "At its size, the gap in r²SCAN is typically 20 to 40% too narrow, by our tests, and can be under half the real one."]}, "run_times": {"this_property": ["r²SCAN+SOC single point with band energies, 2 runs (8 atoms, 108 k-points): 8 s (bands at 36 k-points) and 9 s (bands at 80 k-points) on 16 vCPUs (Intel Xeon).", "r²SCAN+SOC single point with band energies (8 atoms, 108 k-points, bands at 26 k-points): 12 s on 4 vCPUs (Intel Xeon).", "BoltzTraP2, band interpolation and Boltzmann transport (8 atoms, 6 bands, 102 irreducible k-points): 4 s on 4 vCPUs (AMD EPYC).", "BoltzTraP2, band interpolation and search for valleys (8 atoms, 6 bands, 102 irreducible k-points): 3 s on 4 vCPUs (AMD EPYC).", "Together these used 5.8 vCPU-minutes."]}}